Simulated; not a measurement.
{"formula": "Ba3P2", "space_group": "I-42d", "property": "surface energy and band edges", "of": {"face": "(1 1 0)", "termination": "half a plane of Ba, with Ba2P2 at 0.86 Å, P at 1.00 Å, Ba at 1.17 Å, 2 P at 1.71 Å, Ba at 2.24 Å, P at 2.41 Å, Ba2P2 at 2.56 Å, 6 Ba at 3.43 Å and Ba2P2 at 4.31 Å beneath it as cut"}, "method": {"name": "r²SCAN+rVV10 on a slab, with HSE06 for the band edges that are marked so", "program": "dft", "known_error": "In our tests on ten faces, ionisation energies were on average 0.4 eV off in HSE06 and 0.8 in r²SCAN, and up to 1.1 and 1.7 too low (MgO), and seven faces' affinities 0.3 and 0.4 eV off on average, and up to 0.9 and 1.2; the surface energy is untested."}, "notes": ["The cut leaves half of one plane on each side, and a face that ends in a whole plane can have very different values.", "The slab is bare and stoichiometric. A learned potential (PET-OMat) chose its cut and starting positions, from which r²SCAN+rVV10 relaxed it, with its middle held. A reconstruction may have been missed."], "caution": "Some of these results are doubtful; see the notes after them.", "values": {"surface_energy_J_per_m2": 0.74, "ionisation_energy_eV": 2.6, "electron_affinity_eV": 2.25, "ionisation_energy_hse06_eV": 2.72, "electron_affinity_hse06_eV": 2.05, "gap_at_face_eV": 0.35, "tensile_surface_stress_averaged_over_directions_N_per_m": 0.1, "outer_atoms_move_out_from_slab_middle_A": {"Ba": {"least": -0.39, "greatest": 0.21}}}, "structure": {"cell": {"a": 9.775, "c": 29.275}, "sites": [["Ba", "16e", 0.0633, 0.1862, 0.0653], ["Ba", "16e", 0.0692, 0.188, 0.3909], ["Ba", "16e", 0.0851, 0.1622, 0.7319], ["P", "8c", 0, 0, 0.1652], ["P", "8d", 0.3783, 0.25, 0.125], ["P", "16e", 0.138, 0.2399, 0.2885]], "relaxed_in": "r²SCAN+rVV10", "starting_structure": "a calculated one from the Materials Project", "slab": {"atoms": 120, "thickness_A": 20.7, "surface_cell": {"a": 13.82, "b": 16.19, "gamma": 115.3}}}, "ground_state": {"method": "r²SCAN+rVV10", "program": "dft", "energy_above_hull_meV_per_atom": 0, "magnetic_order": "none"}, "notes_on_the_results": {"notes": ["Relaxing forms new Ba–P bonds of 2.99 Å in place of severed ones.", "It moves Ba atoms by up to 2.5 Å, so the values are of a face that has rearranged, and may no longer end as it was cut.", "The cut breaks 12.8 Ba–P (3.18 to 3.54 Å) bonds per nm², besides 2.0 Ba–P (3.79 Å) contacts, for the two new faces together.", "Another cut of this face gives 0.73 J/m², as the mean of its two sides.", "Another cut of this face, which the learned potential puts about as low or lower, wasn't calculated to the end or failed a check.", "The remaining notes are on the crystal's structure and ground state.", "Learned potentials relaxed some other structures of this formula and put them higher, and DFT didn't calculate them, so one may still be lower.", "In r²SCAN+rVV10, a gap as narrow as this crystal's is often half the real one, or less."]}, "run_times": {"this_property": ["The learned potential PET-OMat, first guess at the structure, which DFT may not use (40 atoms): 11 s on 4 vCPUs (AMD EPYC).", "The learned potential PET-OMat, screening and relaxations of candidate slabs, 3 runs (at most 128 atoms): from 54 s (1 face) to 6.4 min (12 faces) on 16 vCPUs (AMD EPYC), summing to 8.8 min.", "r²SCAN+rVV10 relaxation in a fixed cell, 10 runs (cell with vacuum): from 35 s (40 atoms, 9 k-points, 6 steps) to 14 min (120 atoms, 12 k-points, 11 steps) on 16 vCPUs, summing to 41 min.", "r²SCAN+rVV10 single point, 24 runs: from 10 s (40 atoms, 4 k-points, cell with vacuum) to 18 min (120 atoms, 24 k-points, cell with vacuum) on 16 vCPUs, summing to 98 min.", "r²SCAN+rVV10 single point with band energies, 6 runs: from 11 s (40 atoms, 16 k-points, bands at 1 k-point) to 14 min (120 atoms, 24 k-points, bands at 14 k-points, cell with vacuum) on 16 vCPUs (AMD EPYC), summing to 42 min.", "HSE06 single point (40 atoms, 9 k-points): 49 s on 32 vCPUs (Intel Xeon).", "HSE06 single point, 3 runs (cell with vacuum): from 72 s (40 atoms, 4 k-points) to 7.4 min (80 atoms, 4 k-points) on 16 vCPUs (AMD EPYC), summing to 12 min.", "Together these used 54 vCPU-hours.", "These runs were for 6 cuts of its faces together."]}}